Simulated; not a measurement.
{"formula": "CoNiPd4", "space_group": "C2/m", "property": "magnetocrystalline anisotropy and orbital moments", "method": {"name": "r²SCAN with spin–orbit coupling, in the projected form, by second variation, summed by tetrahedra, without the spins' canting", "program": "dft", "known_error": "On 20 ferromagnetic metals in our tests, given their measured structures and orders, it had the measured easy direction for 16 and the anisotropy constant within a factor of two for 10, but another order can reverse its sign. r²SCAN has no unique form for spins that can tilt. On 60 random magnets with small cells, in the DFT code but with smearing, older PAW data and coarser k-meshes, the spin–orbit part in its multicollinear form, which we trust less, differed from the projected form's by a median of 21%, and had the other sign for 6."}, "notes": ["The anisotropy is for 0 K, and includes the dipolar energy. We haven't tested the orbital moments against measurements.", "An element's sites are numbered as they come in the structure.", "The remaining notes are on the crystal's structure and ground state.", "r²SCAN puts the magnetic metals Cr, Fe and Co too low in energy beside many of their compounds, so one that has been made can seem unstable, most of all where that element is among its competing phases.", "r²SCAN can give a metal moments that are too large, or that the real one lacks, and can choose the wrong order."], "caution": "The crystal's structure or ground state is in some doubt; see the notes after the results.", "structure": {"cell": {"a": 13.741, "b": 2.729, "c": 4.727, "beta": 109.98}, "sites": [["Co", "2a", 0, 0, 0], ["Ni", "2d", 0, 0.5, 0.5], ["Pd", "4i", 0.1591, 0, 0.8252], ["Pd", "4i", 0.3414, 0, 0.6736]], "relaxed_in": "r²SCAN", "starting_structure": "a calculated one from the Alexandria database"}, "values": {"anisotropy_constant_MJ_per_m3": 0.95, "anisotropy_energy_meV_per_magnetic_atom": 0.25, "easy_axis": "[1 0 0.83]", "hard_axis": "b", "direction_is_clear_of_the_k_point_error": true, "orbital_moments_μB": {"spins along [1 0 0.83]": {"Co": 0.098, "Ni": 0.07, "Pd1": 0.016, "Pd2": 0.016}, "spins along [0.02 0 1]": {"Co": 0.077, "Ni": 0.06, "Pd1": 0.022, "Pd2": 0.031}}}, "ground_state": {"method": "r²SCAN", "program": "dft", "energy_above_hull_meV_per_atom": 32, "magnetic_order": "antiferromagnetic", "kind_of_order_is_decided_in_this_method": false}, "notes_on_the_results": {"notes": ["In the calculated order, spins are parallel out to 5.46 Å, and opposed in all of the Co–Ni pairs at 6.46 Å and in all of the Co–Co pairs at 7.01 Å. The real crystal's pattern can be another.", "Spin–orbit coupling is added to the collinear state by second variation. In r²SCAN the spin moments within atomic spheres are Co ±2.23, Ni ±1.12, Pd1 ±0.20, Pd2 ±0.22 μB. The magnetic atoms are taken to be those of Co and Ni.", "The easiest direction is [1 0 0.83]. Spins along [0.02 0 1] cost 0.247 meV per magnetic atom more, and along b, the hardest, 0.295. The barrier between the first two is K = 0.95 MJ/m³, to within about 0.04 from the k-points and how they are summed.", "In meV per magnetic atom, the energy along [0.02 0 1] less that along [1 0 0.83] is made of +0.281 from spin–orbit coupling in second variation with smearing, +0.022 from removing the smearing and −0.056 from the dipolar fields between the atoms (without a sample's shape). Half the change in each element's spin–orbit energy is Co +0.145, Ni +0.095, Pd +0.052. That splits what two elements cause together equally between them, and would add up to the first part if second order were exact.", "Orbital moments are means over a site's atoms, projected on orthogonalised (Löwdin) atomic orbitals, in second variation, and positive where parallel to the atom's spin.", "The dipolar part is summed over the spin density of the run without spin–orbit coupling. It leaves out each atom's field on itself, taking an atom to be all the points that lie nearest to it.", "In its projected form, r²SCAN sees the spin density only along the direction that is being tested, so a tilt of the spins away from that direction has no exchange field. Symmetry lets the spins cant when they lie along some of these directions. The projected form leaves out the energy of that canting, which can exceed the whole anisotropy, and reverse its sign.", "The finest k-mesh has 6,480 points. The directions' energies are summed on it by tetrahedra, which have no smearing but converge more slowly with the k-mesh. The density, the spin and orbital moments and the elements' shares have a Gaussian smearing of 0.1 eV. The PAW data and the cutoff, of 561 eV, are the defaults of the DFT code.", "The remaining notes are on the crystal's structure and ground state.", "Another structure of this formula, one built by analogy with a form of NiPd₄Al, in space group Cmmm, lies 29 meV per atom below the crystal."]}, "run_times": {"this_property": ["r²SCAN single point (12 atoms, 240 k-points, spin-polarised): 3.2 min on 8 vCPUs (Intel Xeon).", "NumPy and SciPy, dipolar sum over the spin density: 9 s on 8 vCPUs (Intel Xeon).", "r²SCAN single point with force-theorem magnetic anisotropy, continued from the converged state, 2 runs (12 atoms, 240 k-points, spin-polarised): 13 min (1,920-point k-mesh for the non-self-consistent bands) and 30 min (6,480-point k-mesh for the non-self-consistent bands) on 8 vCPUs (Intel Xeon).", "Together these used 6.2 vCPU-hours."]}}